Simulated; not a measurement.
{"formula": "Na5MoO5", "space_group": "C2/m", "property": "effective masses", "method": {"name": "r²SCAN+U without spin–orbit coupling or phonons, as the bare bands' conductivity masses, averaged over each edge's carriers at 300 K", "program": "The DFT code and BoltzTraP2 26.3.1"}, "notes": ["A carrier's mass is the harmonic mean over directions.", "The distance to the next band is the least at one k-point, among the states within 0.1 eV of the edge.", "The masses are averaged over magnetic domains.", "The moments are held in their order, which a real crystal may have lost at 300 K. Another order, even of nearly the same energy, can halve or double a heavy mass.", "Values are capped at 50 mₑ. A heavier mass is only rough, and the interpolation's noise can make it far too light.", "These masses can depend strongly on the U, and with the same U two codes differed by a quarter in one of our tests. Real carriers in such a crystal may hop as small polarons, which are left out.", "The remaining notes are on the crystal's structure and ground state.", "The gap in r²SCAN+U may be too narrow, but a U on Mo or W can also open a gap in a crystal that is really a metal.", "r²SCAN+U can choose the wrong magnetic order, or give one to a crystal that really has none.", "A U can give moments to a compound with one d electron that really has none, as it does the metal SrVO₃, and VO₂, whose ions really pair."], "caution": "Some of these results are doubtful; see the notes after them.", "structure": {"cell": {"a": 10.572, "b": 4.36, "c": 6.35, "beta": 107.78}, "sites": [["Na", "2a", 0, 0, 0], ["Na", "4i", 0.3055, 0, 0.1737], ["Na", "4i", 0.3207, 0, 0.6456], ["Mo", "2c", 0, 0, 0.5], ["O", "2d", 0, 0.5, 0.5], ["O", "4i", 0.1304, 0, 0.3503], ["O", "4i", 0.1446, 0, 0.7982]], "relaxed_in": "r²SCAN+U (U = 2.7 eV on Mo)", "starting_structure": "a calculated one from the Alexandria database"}, "values": {"electron_mass_mₑ": 22, "electron_masses_by_direction_mₑ": {"at 7° from c": 15, "along b": 27, "at 7° from the normal to the bc plane": 35}, "electron_density_of_states_mass_mₑ": 11, "effective_density_of_conduction_states_at_300_K_per_cm3": 9.3e+20, "distance_to_the_next_conduction_band_of_its_spin_eV": 0.0, "hole_mass_mₑ": 4.8, "hole_masses_by_direction_mₑ": {"along b": 2.8, "at 26° from [101]": 3.9, "at 3° from [10−1]": "over 50"}, "hole_density_of_states_mass_mₑ": 8.1, "effective_density_of_valence_states_at_300_K_per_cm3": 5.8e+20, "distance_to_the_next_valence_band_of_its_spin_eV": 1.25}, "ground_state": {"method": "r²SCAN+U", "program": "dft", "energy_above_hull_meV_per_atom": 40, "magnetic_order": "antiferromagnetic"}, "notes_on_the_results": {"notes": ["Holes: 2.76 mₑ along b, 3.89 at 26° from [101] and 490 at 3° from [10−1], with a harmonic mean of 4.83. Their density-of-states mass, with all bands and valleys, is 8.15 mₑ. At the edge's own wavevector, the next band of its spin lies 1.40 eV lower. Among the states within 0.1 eV of the edge, that vertical distance falls to about 1.25 eV.", "The magnetic cell is twice as large as the crystal's primitive cell. That folds the bands, so the next band can be the same one, brought from another wavevector.", "The remaining notes are on the crystal's structure and ground state.", "The lowest calculated mixture of competing phases rests on the fitted energy of Mo, with which that metal's compounds are usually off by 0.1 eV for each of its atoms, and seldom by over 0.3. Alloys and other metal-rich compounds of Mo are left out in r²SCAN+U, and one of them might lower the mixture."], "on_the_method": {"known_error": "We have no test on magnets or on bands as narrow as its electrons' and holes', whose masses depend strongly on the functional and the U, and whose real carriers often hop as small polarons."}}, "run_times": {"this_property": ["r²SCAN+U single point with band energies, 6 runs (22 atoms, 144 k-points, spin-polarised): from 32 s (bands at 1 k-point) to 84 s (bands at 320 k-points) on 16 vCPUs (Intel Xeon), summing to 6.3 min.", "BoltzTraP2, band interpolation and Boltzmann transport (22 atoms, 6 bands, 630 irreducible k-points): 10 s on 4 vCPUs (Intel Xeon).", "Together these used 1.7 vCPU-hours."]}}